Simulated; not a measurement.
{"material": "amorphous In₀.₈Y₀.₂O₁.₅ on GaN", "family": "amorphous insulators on GaN and silicon carbide", "design": {"channel": "GaN", "host": "In", "guest": "Y", "share": 0.2, "nitrogen": 0}, "what": "one cell of amorphous In₀.₈Y₀.₂O₁.₅", "formula": "In37Y9O69", "method": "Quenched from the melt with the learned potential PET-MAD, which also gave the vibrations, and relaxed with its cell in r²SCAN (our DFT code). The gap with vibrations is from one snapshot, so its difference from the gap at rest is noisy. A gap is at Γ. It passes over one filled level for every 20 anions, and up to as many empty ones that are spread over fewer than ten atoms. The optical permittivity is from r²SCAN in VASP.", "check_against_measurements": {"summary": "Barriers for holes were compared with 18 photoemission values from three groups, mostly of simple oxides on GaN. A change of insulator within one group's values was 0.63 eV off, against 1.03 eV for predicting no change, but among the metal oxides alone it was hardly better than predicting no change. Barriers for electrons failed the same check (1.6 eV off, no better than no change), and oxynitrides, the interface's own dipole and the other properties are unchecked.", "properties": {"barrier for holes": {"bar": "missed, with an error in a change of 0.63 eV, where 0.5 was allowed and predicting no change gives 1.03", "least_change_taken_as_resolved": "0.65 eV"}}, "failed": {"barrier for electrons": "an error in a change of 1.63 eV, against a bar of 0.50 and 1.60 for predicting no change"}}, "known_limit": "Against 12 measured cases on GaN and SiC, ten of this method's conduction edges were within about 0.8 eV, as often high as low. MgO's was about 3 eV too low, and that of an oxide of Al and Ti 1.5 eV too high. So a change in the barrier for electrons between insulators was no better than predicting none.", "caveats": ["By our own rule, a cell is partly crystallised if its cations' strongest Bragg peak is over half a perfect crystal's. Glassy ones have 0.15 to 0.4 of it, and some lie between.", "The hybrid's gaps of these glasses can miss those of real films by about 2 eV either way. Silica's is 9.9 eV against a measured 8.9 (Afanas'ev and Stesmans, 2000), and MgO's barriers on GaN are 2.3 eV for holes and 0.1 for electrons, against a measured 1.2 and 2.8 (Supardan and colleagues, 2019)."], "quench_ps": 13.8, "partly_crystallised": false, "density_g_cm3": 6.322, "optical_permittivity_zz": 4.213, "gap_ev": {"r2scan": 1.699, "hse06": 2.624, "dielectric_dependent_pbe0": 3.235, "dielectric_dependent_pbe0_with_vibrations": 3.016}, "cations": {"In": {"anions_around": 5.541, "median_bond_angstrom": 2.157}, "Y": {"anions_around": 6.667, "median_bond_angstrom": 2.343}}, "largest_force_left_ev_angstrom": 0.047, "structure_from_learned_potential": {"lattice_angstrom": [[11.748, 0.0, 0.0], [0.0, 11.748, 0.0], [0.0, 0.0, 11.748]], "sites_fractional": [["O", 0.5764, 0.9502, 0.0167], ["O", 0.3365, 0.7802, 0.033], ["O", 0.8809, 0.9738, 0.4399], ["O", 0.225, 0.952, 0.3194], ["In", 0.2459, 0.8757, 0.9018], ["O", 0.6882, 0.3388, 0.7019], ["O", 0.9881, 0.7019, 0.6685], ["In", 0.0907, 0.5925, 0.9439], ["In", 0.1849, 0.1162, 0.0215], ["In", 0.0443, 0.2793, 0.6078], ["O", 0.1138, 0.9107, 0.528], ["In", 0.1686, 0.6911, 0.6661], ["In", 0.2013, 0.5339, 0.396], ["O", 0.6126, 0.4792, 0.4535], ["In", 0.055, 0.9884, 0.364], ["O", 0.1425, 0.4562, 0.2464], ["In", 0.2092, 0.3848, 0.0894], ["In", 0.6783, 0.3283, 0.5275], ["In", 0.5528, 0.3452, 0.8102], ["In", 0.7355, 0.9142, 0.7073], ["O", 0.0386, 0.4386, 0.0229], ["O", 0.9202, 0.9225, 0.7113], ["O", 0.0668, 0.6608, 0.1184], ["O", 0.0875, 0.7699, 0.9082], ["In", 0.9039, 0.42, 0.4135], ["In", 0.3443, 0.5326, 0.796], ["O", 0.7351, 0.2302, 0.384], ["O", 0.6115, 0.6781, 0.0402], ["O", 0.5709, 0.9212, 0.6407], ["O", 0.9494, 0.3246, 0.2583], ["O", 0.9899, 0.8084, 0.3513], ["In", 0.9496, 0.8276, 0.5383], ["O", 0.1752, 0.0441, 0.8239], ["Y", 0.4736, 0.5279, 0.0338], ["Y", 0.0137, 0.846, 0.0975], ["O", 0.2876, 0.6706, 0.3064], ["In", 0.5015, 0.7991, 0.9699], ["In", 0.7785, 0.1958, 0.7689], ["O", 0.2112, 0.2305, 0.6509], ["O", 0.3996, 0.3934, 0.8965], ["O", 0.2846, 0.2298, 0.3773], ["O", 0.9078, 0.5961, 0.8676], ["O", 0.6895, 0.7345, 0.3425], ["O", 0.8268, 0.7877, 0.133], ["In", 0.9229, 0.7797, 0.8283], ["Y", 0.7529, 0.9681, 0.0522], ["O", 0.8256, 0.307, 0.9037], ["O", 0.5609, 0.6835, 0.5665], ["O", 0.5574, 0.0304, 0.4178], ["O", 0.3605, 0.1357, 0.9679], ["Y", 0.3717, 0.062, 0.3636], ["In", 0.0025, 0.3108, 0.8938], ["In", 0.4631, 0.2266, 0.0847], ["Y", 0.5804, 0.8531, 0.4564], ["O", 0.2682, 0.547, 0.0224], ["Y", 0.4392, 0.7889, 0.6891], ["O", 0.8558, 0.5529, 0.3092], ["O", 0.0035, 0.1491, 0.9824], ["O", 0.0816, 0.4039, 0.4689], ["O", 0.7425, 0.7645, 0.8279], ["In", 0.6448, 0.1296, 0.2686], ["In", 0.5413, 0.0976, 0.5869], ["O", 0.5156, 0.2595, 0.4889], ["In", 0.9626, 0.5053, 0.1725], ["O", 0.3606, 0.086, 0.5557], ["O", 0.7027, 0.9663, 0.2369], ["O", 0.3955, 0.8475, 0.49], ["O", 0.3826, 0.3758, 0.1429], ["O", 0.4712, 0.119, 0.2201], ["O", 0.8358, 0.5237, 0.5535], ["O", 0.1729, 0.566, 0.7912], ["O", 0.3413, 0.6297, 0.6411], ["O", 0.7158, 0.0401, 0.8437], ["In", 0.2466, 0.6785, 0.1417], ["In", 0.4641, 0.5359, 0.5507], ["In", 0.5295, 0.0583, 0.8836], ["In", 0.3443, 0.2846, 0.5361], ["O", 0.4246, 0.9097, 0.8431], ["O", 0.5477, 0.542, 0.2076], ["In", 0.9928, 0.0333, 0.8417], ["In", 0.9468, 0.1748, 0.153], ["O", 0.6068, 0.3035, 0.1826], ["In", 0.7079, 0.6309, 0.195], ["O", 0.7694, 0.8014, 0.5535], ["In", 0.2399, 0.8042, 0.4181], ["O", 0.1642, 0.9463, 0.0448], ["O", 0.4597, 0.6584, 0.8518], ["O", 0.6243, 0.4629, 0.9321], ["In", 0.8263, 0.8602, 0.3002], ["Y", 0.215, 0.0154, 0.6397], ["O", 0.0213, 0.3981, 0.7386], ["In", 0.8482, 0.1348, 0.4825], ["O", 0.2508, 0.8401, 0.7179], ["O", 0.8729, 0.3011, 0.5446], ["Y", 0.3106, 0.242, 0.8143], ["O", 0.969, 0.005, 0.2044], ["O", 0.4829, 0.1707, 0.7487], ["O", 0.4194, 0.4035, 0.6734], ["O", 0.0402, 0.156, 0.4469], ["In", 0.7186, 0.634, 0.4905], ["O", 0.5853, 0.2275, 0.9518], ["O", 0.182, 0.287, 0.9349], ["O", 0.7255, 0.1071, 0.6158], ["In", 0.122, 0.2811, 0.3317], ["In", 0.9261, 0.5345, 0.6998], ["In", 0.7352, 0.6065, 0.9291], ["O", 0.14, 0.2187, 0.1625], ["O", 0.9139, 0.9191, 0.954], ["O", 0.7956, 0.5118, 0.0839], ["Y", 0.4975, 0.3982, 0.3031], ["O", 0.7749, 0.1575, 0.1132], ["O", 0.9588, 0.1746, 0.7399], ["O", 0.3553, 0.4515, 0.437], ["O", 0.1482, 0.6694, 0.4932], ["In", 0.7196, 0.3282, 0.0439]]}, "structure_after_r2scan": {"lattice_angstrom": [[11.735, -0.251, 0.034], [-0.251, 11.65, 0.155], [0.034, 0.155, 11.828]], "sites_fractional": [["O", 0.5796, 0.9473, 0.0226], ["O", 0.3327, 0.7848, 0.0324], ["O", 0.8789, 0.9778, 0.4403], ["O", 0.2161, 0.9642, 0.3118], ["In", 0.247, 0.8792, 0.9014], ["O", 0.6909, 0.3409, 0.7046], ["O", 0.9883, 0.6975, 0.6657], ["In", 0.0814, 0.5922, 0.9385], ["In", 0.1825, 0.1144, 0.0276], ["In", 0.0477, 0.2842, 0.6085], ["O", 0.1148, 0.9126, 0.5251], ["In", 0.1704, 0.6892, 0.6648], ["In", 0.201, 0.5367, 0.3942], ["O", 0.6043, 0.4864, 0.4559], ["In", 0.0516, 0.996, 0.3624], ["O", 0.1513, 0.4585, 0.2407], ["In", 0.2107, 0.3826, 0.0854], ["In", 0.6796, 0.3424, 0.5313], ["In", 0.553, 0.3439, 0.8106], ["In", 0.7358, 0.9165, 0.7045], ["O", 0.039, 0.4332, 0.0218], ["O", 0.9237, 0.9253, 0.7096], ["O", 0.063, 0.6567, 0.1113], ["O", 0.0852, 0.7714, 0.9024], ["In", 0.8992, 0.4106, 0.4088], ["In", 0.3431, 0.5285, 0.8031], ["O", 0.7426, 0.2494, 0.3872], ["O", 0.6117, 0.6753, 0.0424], ["O", 0.5704, 0.92, 0.6351], ["O", 0.9535, 0.3235, 0.2564], ["O", 0.9886, 0.811, 0.3562], ["In", 0.9499, 0.8284, 0.5397], ["O", 0.1776, 0.0443, 0.8237], ["Y", 0.4772, 0.5185, 0.0379], ["Y", 0.0092, 0.8417, 0.097], ["O", 0.2784, 0.6776, 0.2996], ["In", 0.5003, 0.7953, 0.9758], ["In", 0.7817, 0.198, 0.7684], ["O", 0.2099, 0.2289, 0.6505], ["O", 0.4017, 0.3872, 0.8981], ["O", 0.2915, 0.2315, 0.3756], ["O", 0.9029, 0.5918, 0.8632], ["O", 0.6906, 0.7329, 0.3448], ["O", 0.8219, 0.7867, 0.1396], ["In", 0.9226, 0.7777, 0.8219], ["Y", 0.7547, 0.9683, 0.0593], ["O", 0.8285, 0.3067, 0.903], ["O", 0.5534, 0.6924, 0.5632], ["O", 0.5688, 0.0439, 0.4222], ["O", 0.3574, 0.1302, 0.9722], ["Y", 0.3749, 0.0567, 0.3668], ["In", 0.0057, 0.3091, 0.8902], ["In", 0.4623, 0.2206, 0.0873], ["Y", 0.5787, 0.86, 0.4452], ["O", 0.2776, 0.5444, 0.0196], ["Y", 0.4449, 0.7857, 0.7001], ["O", 0.8597, 0.5476, 0.3054], ["O", 0.0024, 0.1449, 0.9848], ["O", 0.0801, 0.4055, 0.4637], ["O", 0.7415, 0.7608, 0.8216], ["In", 0.65, 0.1366, 0.2712], ["In", 0.5426, 0.0995, 0.59], ["O", 0.5186, 0.2644, 0.4911], ["In", 0.9625, 0.4991, 0.1696], ["O", 0.3613, 0.0859, 0.5588], ["O", 0.7004, 0.9675, 0.2458], ["O", 0.3963, 0.8671, 0.4479], ["O", 0.3826, 0.3675, 0.1438], ["O", 0.4755, 0.1115, 0.2223], ["O", 0.821, 0.5152, 0.5516], ["O", 0.1754, 0.5681, 0.7967], ["O", 0.3416, 0.6293, 0.6468], ["O", 0.7176, 0.0381, 0.844], ["In", 0.2436, 0.67, 0.1357], ["In", 0.4573, 0.539, 0.5512], ["In", 0.5348, 0.0573, 0.8882], ["In", 0.346, 0.283, 0.5366], ["O", 0.4302, 0.9085, 0.8462], ["O", 0.5476, 0.538, 0.2116], ["In", 0.9933, 0.0319, 0.8449], ["In", 0.9485, 0.1757, 0.153], ["O", 0.6072, 0.305, 0.183], ["In", 0.7107, 0.6284, 0.1989], ["O", 0.7721, 0.7997, 0.5596], ["In", 0.2311, 0.8106, 0.4057], ["O", 0.1608, 0.9425, 0.0437], ["O", 0.4632, 0.658, 0.8541], ["O", 0.6256, 0.4601, 0.9318], ["In", 0.8265, 0.8625, 0.3034], ["Y", 0.2115, 0.0143, 0.6401], ["O", 0.0222, 0.4044, 0.7348], ["In", 0.8453, 0.1382, 0.4828], ["O", 0.257, 0.8413, 0.7158], ["O", 0.8772, 0.3, 0.5536], ["Y", 0.3096, 0.2326, 0.8146], ["O", 0.9615, 0.0014, 0.2021], ["O", 0.4853, 0.1689, 0.7515], ["O", 0.4178, 0.4013, 0.6757], ["O", 0.0387, 0.1607, 0.4439], ["In", 0.7123, 0.6381, 0.4962], ["O", 0.5861, 0.2247, 0.9547], ["O", 0.1833, 0.2859, 0.9319], ["O", 0.7286, 0.1053, 0.6198], ["In", 0.1293, 0.2846, 0.331], ["In", 0.9135, 0.5284, 0.6966], ["In", 0.7331, 0.6087, 0.9304], ["O", 0.1396, 0.2168, 0.1645], ["O", 0.9096, 0.9113, 0.9539], ["O", 0.7959, 0.5121, 0.0833], ["Y", 0.493, 0.3906, 0.3075], ["O", 0.7752, 0.1611, 0.1174], ["O", 0.9624, 0.1774, 0.7462], ["O", 0.3517, 0.4535, 0.4374], ["O", 0.1535, 0.6695, 0.4936], ["In", 0.7218, 0.3298, 0.0423]]}, "run_times": ["r²SCAN and HSE06 on the channel's crystal in our DFT code (4 atoms): 11 s on 16 vCPUs (Intel Xeon).", "melt, quench and vibrations of the glass with PET-MAD, 6 runs (115 atoms): 1,136 to 2,572 s each on 4 vCPUs (AMD EPYC, Intel Xeon).", "r²SCAN relaxation of the glass in our DFT code, 6 runs (115 atoms): 101 to 477 s each on 16 vCPUs (AMD EPYC, Intel Xeon).", "levels of the glass in our DFT code, once with HSE06 and twice with dielectric-dependent PBE0, 6 runs (115 atoms): 324 to 679 s each on 16 vCPUs (AMD EPYC, Intel Xeon).", "melt and quench of the insulator on the channel with PET-MAD, 10 runs (302 atoms): 774 to 1,730 s each on 16 vCPUs (AMD EPYC, Intel Xeon).", "r²SCAN relaxation of the stack in our DFT code, 10 runs (392 atoms): 399 to 1,588 s each on 16 vCPUs (AMD EPYC, Intel Xeon)."]}